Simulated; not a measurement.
{"formula": "SrGa2As2", "space_group": "P2/m", "property": "self-trapping of a carrier as a small polaron", "of": {"carrier": "electron"}, "method": {"name": "r²SCAN supercell at one k-point, searched from several distortions in PBEsol, with the carrier's self-interaction avoided by taking its energy from an orbital of the distorted, neutral cell and its forces from a run with a twentieth of it", "program": "VASP 6.6.1, with our DFT code for the permittivities", "known_error": "In 34 cases in oxides and halides, of which only three were free holes, it agreed with measurement on whether a carrier traps itself."}, "notes": ["A starting distortion around a single atom was calculated for Sr and Ga, and for no other element.", "Only a few of the crystal's bonds and sites were distorted, so a trap elsewhere isn't ruled out."], "values": {"trapping_energy_eV": 0.0}, "structure": {"cell": {"a": 9.621, "b": 4.056, "c": 12.559, "beta": 95.84}, "sites": [["Sr", "1a", 0, 0, 0], ["Sr", "1g", 0.5, 0, 0.5], ["Sr", "2n", 0.2011, 0.5, 0.2758], ["Ga", "2m", 0.1077, 0, 0.5633], ["Ga", "2m", 0.4, 0, 0.0533], ["Ga", "2n", 0.196, 0.5, 0.8238], ["Ga", "2n", 0.3932, 0.5, 0.7198], ["As", "2m", 0.0522, 0, 0.7576], ["As", "2m", 0.4504, 0, 0.2536], ["As", "2n", 0.244, 0.5, 0.0236], ["As", "2n", 0.2594, 0.5, 0.5343]], "relaxed_in": "r²SCAN", "starting_structure": "a calculated one from the Materials Project"}, "ground_state": {"method": "r²SCAN", "program": "our DFT code", "energy_above_hull_meV_per_atom": 0, "magnetic_order": "none"}, "notes_on_the_results": {"notes": ["The supercell has 60 atoms, and its images lie 9.6 Å apart. In that cell, at one mean-value k-point, away from Γ, VASP relaxed four starting distortions with PBEsol, in which none bound the electron, and then the likeliest of them with r²SCAN. In r²SCAN, at that k-point, the undistorted cell's lowest empty orbital is 39% on Ga, 33% on Sr and 27% on As, counting only what lies within spheres about the atoms, which would miss much of it if it is s-like.", "No self-trapped electron was found. From the likeliest starting structure it spread too far to count as localised in both functionals, even when the forces that it exerts on the atoms were artificially increased. So the trapping energy is given as 0. A large polaron, wider than the cell, isn't ruled out.", "The remaining notes are on the crystal's structure and ground state.", "At its size, the gap in r²SCAN is typically 20 to 40% too narrow, by our tests, and can be under half the real one."]}, "run_times": {"this_property": ["Our DFT code, r²SCAN single point (20 atoms, 24 k-points): 19 s on 4 vCPUs (Intel Xeon 6975P-C).", "Our DFT code, r²SCAN DFPT Γ-point phonons, permittivity and Born charges with their ground state (20 atoms, 84 k-points, further k-points of its own for the field's response): 9.8 min on 16 vCPUs (AMD EPYC)."]}}